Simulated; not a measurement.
{"formula": "LaFeNiAs2", "space_group": "I-4m2", "property": "magnetic moments under pressure", "method": {"name": "r²SCAN, from cells of slightly less and more volume with the shape and atoms relaxed, at 0 K", "program": "dft", "known_error": "In our tests of r²SCAN on three strongly magnetic metals, the net moment's fall with pressure was within 12% of the measured one in two of them, but three times too small in YFe₂, and in 29 crystals whose d ln m/d ln V was 1 or more, another meta-GGA found no magnetic order in half, and typically differed by a factor of two in the rest."}, "notes": ["The remaining notes are on the crystal's structure and ground state.", "r²SCAN puts the magnetic metals Cr, Fe and Co too low in energy beside many of their compounds, so one that has been made can seem unstable, most of all where that element is among its competing phases.", "r²SCAN can give a metal moments that are too large, or that the real one lacks, and can choose the wrong order."], "structure": {"cell": {"a": 4.012, "c": 11.307}, "sites": [["La", "2a", 0, 0, 0], ["Fe", "2c", 0, 0.5, 0.25], ["Ni", "2d", 0, 0.5, 0.75], ["As", "4e", 0, 0, 0.361]], "relaxed_in": "r²SCAN", "starting_structure": "a calculated one from the Alexandria database"}, "values": {"log_moment_slope_with_log_volume": 0.79, "hydrostatic_bulk_modulus_GPa": 90.5}, "ground_state": {"method": "r²SCAN", "program": "dft", "energy_above_hull_meV_per_atom": 46, "magnetic_order": "antiferromagnetic"}, "notes_on_the_results": {"notes": ["With 2% less and more volume (steps of 0.02 in ln V), and the shape and atoms relaxed, in the same magnetic order, the pressure changes by +1.88 and −1.74 GPa, which is a bulk modulus of 90.5 GPa. Each 1% of volume changes a by 0.17% and c by 0.66%.", "The integral of the spin density's size, which is 0.65 μB per atom, changes by −1.62% when squeezed and by +1.54% when stretched, so d ln m/d ln V is 0.79."]}, "run_times": {"this_property": ["r²SCAN relaxation in a fixed cell, 6 runs (10 atoms, 560 k-points, spin-polarised): from 22 s (1 step) to 42 s (2 steps) on 16 vCPUs (AMD EPYC), summing to 3.5 min."]}}